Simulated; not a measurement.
{"formula": "Ni2RhS4", "space_group": "Imma", "property": "plasma frequency and Fermi velocity", "method": {"name": "r²SCAN", "program": "The DFT code and BoltzTraP2 26.3.1", "known_error": "In our tests on 28 metals, its plasma frequencies missed the measured ones by 13% in the median and were mostly too high, most of all in the magnets Fe and FeSn, at 1.7 and 2.6 times the measured."}, "notes": ["BoltzTraP2 interpolated the bands from 428 irreducible k-points. The sums over the Fermi surface are at 300 K, without spin–orbit coupling. The plasma frequency is Drude's, unscreened. All electrons are taken to have one mean free path λ, which isn't calculated. Correlations that make electrons heavier are left out.", "These are the figures of the magnetic order that is given, and can change much with that order.", "The remaining notes are on the crystal's structure and ground state.", "Without a U, r²SCAN can turn an insulating sulfide or selenide with moments into a metal, as r²SCAN did GaV₄S₈ in our tests, though most such metals had no gap in HSE06 either."], "caution": "The crystal's structure or ground state is in some doubt; see the notes after the results.", "structure": {"cell": {"a": 6.721, "b": 6.784, "c": 9.537}, "sites": [["Ni", "4c", 0.25, 0.25, 0.25], ["Ni", "4e", 0, 0.25, 0.6252], ["Rh", "4a", 0, 0, 0], ["S", "8h", 0, 0.0159, 0.2471], ["S", "8i", 0.2404, 0.25, 0.0108]], "relaxed_in": "r²SCAN", "starting_structure": "a calculated one from the Materials Project"}, "values": {"plasma_frequency_eV": 2.62, "rms_fermi_velocity_1e5_m_per_s": 2.82, "resistivity_times_mean_free_path_1e-16_ohm_m2": 22.1, "lowest_plasma_frequency_eV": 2.33, "highest_plasma_frequency_eV": 3.08, "resistivity_times_mean_free_path_along_best_axis_1e-16_ohm_m2": 15.9, "resistivity_times_mean_free_path_along_worst_axis_1e-16_ohm_m2": 28.9, "spin_polarisation_of_current_percent": -30}, "ground_state": {"method": "r²SCAN", "program": "dft", "energy_above_hull_meV_per_atom": 0, "magnetic_order": "ferrimagnetic", "kind_of_order_is_decided_in_this_method": false}, "notes_on_the_results": {"notes": ["The plasma frequency is 3.08 eV along b, 2.37 along c and 2.33 along a, with a root mean square of 2.62.", "The resistivity times λ is 15.9 × 10⁻¹⁶ Ω m² along b, 26.2 along c and 28.9 along a, with a harmonic mean of 22.1.", "The mean plasma frequency is 1.54 eV for the majority spin and 2.11 eV for the minority spin, which add in squares. In these sums the two spins have 0.28 and 0.23 states per eV and atom, with root-mean-square velocities of 2.24 and 3.40 × 10⁵ m/s. With one relaxation time, the current's spin polarisation is 30%, in favour of the minority spin.", "The remaining notes are on the crystal's structure and ground state.", "DFT often gives a metal weak moments that the real one lacks, so this one's may not be real."]}, "run_times": {"this_property": ["r²SCAN single point with band energies, 5 runs (14 atoms, 432 k-points, spin-polarised): from 22 s (bands at 64 k-points) to 54 s (bands at 320 k-points) on 16 vCPUs (AMD EPYC), summing to 3.4 min.", "BoltzTraP2, band interpolation and Boltzmann transport, 3 runs (14 atoms): from 5 s (12 bands, 64 irreducible k-points) to 5 s (13 bands, 428 irreducible k-points) on 4 vCPUs (AMD EPYC), summing to 15 s.", "Together these used 55 vCPU-minutes."]}}